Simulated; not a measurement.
{"formula": "Sr3Cu4Si2", "space_group": "C2/m", "property": "electric field gradients and quadrupole couplings", "method": {"name": "r²SCAN", "program": "dft", "known_error": "In our tests on 74 crystals, 83 quadrupole couplings of various elements lay typically 10% from the measured ones, and within 25% four times in five, though small ones can be far off."}, "notes": ["The gradients are for atoms at rest. Vzz is the tensor's principal value of largest size. A coupling is the size of eQVzz/h, for the isotope's tabulated quadrupole moment Q (Stone, IAEA, INDC(NDS)-0833, 2021). A site's number counts its element's sites in the structure's order."], "caution": "Some of these results are doubtful; see the notes after them.", "values": {"sites": {"Sr1": {"Vzz_1e21_V_per_m2": -7.46, "asymmetry": 0.01, "isotope": "87Sr", "quadrupole_coupling_size_MHz": 55.0, "highest_NQR_line_MHz": 9.17}, "Sr2": {"Vzz_1e21_V_per_m2": -3.97, "asymmetry": 0.96, "isotope": "87Sr", "quadrupole_coupling_size_MHz": 29.3, "highest_NQR_line_MHz": 4.49}, "Cu1": {"Vzz_1e21_V_per_m2": 7.8, "asymmetry": 0.27, "Vzz_axis": "at 87° to its shortest bond (to Si)", "isotope": "63Cu", "quadrupole_coupling_size_MHz": 41.5, "highest_NQR_line_MHz": 21.0}, "Cu2": {"Vzz_1e21_V_per_m2": 7.54, "asymmetry": 0.08, "Vzz_axis": "at 82° to its shortest bond (to Si)", "isotope": "63Cu", "quadrupole_coupling_size_MHz": 40.1, "highest_NQR_line_MHz": 20.1}, "Si": {"Vzz_1e21_V_per_m2": 1.32, "asymmetry": 0.41}}}, "structure": {"cell": {"a": 10.892, "b": 4.2, "c": 8.518, "beta": 103.15}, "sites": [["Sr", "2a", 0, 0, 0], ["Sr", "4i", 0.377, 0, 0.619], ["Cu", "4i", 0.0911, 0, 0.6503], ["Cu", "4i", 0.2516, 0, 0.9216], ["Si", "4i", 0.3207, 0, 0.2153]], "relaxed_in": "r²SCAN", "starting_structure": "a calculated one from the Alexandria database"}, "ground_state": {"method": "r²SCAN", "program": "dft", "energy_above_hull_meV_per_atom": 45, "magnetic_order": "none"}, "notes_on_the_results": {"notes": ["By Löwdin's projections, Cu1's d orbitals hold 9.74 electrons, and dxy + dx²−y² − (dxz + dyz)/2 − dz² is −0.02, with z along the axis of Vzz; Cu2's d orbitals hold 9.73 electrons, and dxy + dx²−y² − (dxz + dyz)/2 − dz² is −0.05, with z along the axis of Vzz. These counts move charge from anions to cations, so they compare only between sites with like neighbours, and to about 0.03 electron. A positive imbalance makes Vzz more positive, but uneven p orbitals, which aren't counted, often outweigh it.", "At Sr1, Sr2 and Si, a coarser mesh of k-points may change the gradient by up to a quarter, or by 0.04 × 10²¹ V/m² where it is small.", "Where the asymmetry is near 1, Vzz's sign and axis say little."]}, "run_times": {"this_property": ["r²SCAN single point with electric field gradients, 2 runs (9 atoms): 20 s (1,176 k-points) and 36 s (2,430 k-points) on 16 vCPUs (AMD EPYC).", "r²SCAN single point (9 atoms, 480 k-points): 16 s on 16 vCPUs (AMD EPYC).", "Together these used 19 vCPU-minutes."]}}